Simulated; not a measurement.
{"material": "A free film of θ (C2/m) Al2O3 with (001) faces, 6 layers of cations thick, in a 2×1 cell, at its crystal's own lattice, with 5 × (H2O taken up) on each face of the cell", "series": ["A free film of θ (C2/m) Al2O3 with (001) faces, 6 layers of cations thick, in a 2×1 cell, at its crystal's own lattice, with n × (H2O taken up) on each face of the cell. What changes is the number n.", "A free film of θ (C2/m) Al2O3 with (001) faces, 6 layers of cations thick, in a 2×1 cell, at its crystal's own lattice, with both faces ended alike. What changes is the ending."], "method": "Plane-wave PAW DFT in VASP 6.6.1, with static nuclei and a 600 eV cutoff, on a neutral periodic film of Al24O46H20 with 14 Å of vacuum and a dipole correction. It was cut from the crystal's r²SCAN+rVV10 structure (indexed on a cell of 11.771, 2.904 and 5.610 Å at 90.0°, 104.0° and 90.0°), with a face of 5.807 × 6.062 Å at 76.1°. Energies are on a 2×2 k-mesh that is shifted off Γ. Levels are on a 2×2 one with Γ, which can miss a band's edge, and so are HSE06's energies, as differences from r²SCAN+rVV10's. One-shot HSE06 is HSE06's energy and levels on r²SCAN+rVV10's orbitals, without self-consistency. There is no vibrational energy, substrate or electrode. The learned potential PET-MAD, with an electrostatic term of ours, relaxed 1161 arrangements of a face on 2 cuts of the crystal, with the inside held, and then 64 whole films. It also relaxed 5 starts made from the forms that like films take at another thickness or strain, in a smaller cell or in a like compound. With steps from PET-MAD, r²SCAN+rVV10 relaxed 6 structures, and this is the lowest that keeps the phase. The others ended +0.01, +0.17, +0.19, +0.21 and +0.21 eV from it. No larger cell was searched, and no other phase unless this film or a like one fell into it. Its cations were cut only as they can be in the face's smallest cell. Every atom was free, with no symmetry. The other functionals' values are single points on that structure and on its crystal's. By our own marks, a film keeps its phase if at most a twentieth of its middle layers' bonds break, as few are new, and as vectors they lie within 0.35 Å of the crystal's on average. A bond that moves by over 1.2 Å counts as broken.", "known_errors": ["r²SCAN+rVV10's adsorption energies of water, with no vibrations, against 10 heats measured on oxides' powders: 39% off on average (our mark is 25%), and 10 are too large in size; the changes between them are 59% off (mark 50%), and 26 of 33 go the right way. This missed our marks.", "r²SCAN+rVV10's adsorption energies of water and ammonia, with no vibrations, against 6 from thermal desorption off single faces of TiO2 and MgO: 24% off on average (our mark is 25%), and 5 are too large in size; the changes between them are 40% off (mark 50%), and 6 of 6 go the right way. This met our marks.", "r²SCAN+rVV10's surface energies with water, against 7 measured on powders: 62% off on average (our mark is 25%), and 0 are too large in size; the changes between them are 92% off (mark 50%), and 13 of 17 go the right way. This missed our marks.", "The crystals' ionisation energies in HSE06, one-shot or self-consistent, against 9 from photoemission on oxides and GaN: 7% off on average (our mark is 10%), and 3 are too large in size; the changes between them are 71% off (mark 50%), and 24 of 27 go the right way. This missed our marks.", "A search with twice the effort, from another seed, found a lower form, by over 0.02 J/m², in 3 of 34 films with an ending or moved ions that keep their phase. The largest gain was 0.09 J/m², or 8% of their mean surface energy.", "The records give the forms so found, but a film with no such start may have missed as much.", "With hydrogen on the faces, the levels depend on which of several nearly tied arrangements is lowest. In 33 of our first 94 watered films with several forms, those within 0.1 eV of each other differed by over 0.5 eV in the vacuum's step, and by up to 1.9 eV, or 30% of an ionisation energy.", "In PBEsol, Quantum ESPRESSO's energies for each area differ from VASP's by 1.1% on average, in 82 of our bare films.", "On average over the 27 of our bare Al2O3 films that had both, one-shot HSE06 differs from self-consistent HSE06 by 0.2% in the energy for each area, +0.06 eV (+0.8%) in the ionisation energy and -0.01 eV (-0.2%) in the gap."], "doubts": ["Some of these results are doubtful; see the notes after them."], "thickness_at_the_crystal's_density_nm": 1.63, "r²SCAN+rVV10_phase": "Of the 56 bonds that its middle has as cut, it has broken 0, and it has made 0 new. As vectors they lie 0.01 Å from the crystal's. The coordination there is 4.9. So it keeps its phase.", "energies": {"about": "The film's energy over that of its crystal and the gases, for the area of its two faces, so it's their mean. The cell takes up 10 H2O, as free molecules at 0 K.", "surface_energy_J_per_m2": {"r²SCAN+rVV10": -1.247, "r²SCAN": -1.169, "PBEsol": -1.253, "LDA": -1.884, "one-shot HSE06": -0.937}, "the_compound's_usual_phase": "α (corundum, R-3c)", "the_film's_energy_over_that_phase's_crystal_and_the_gases_meV_per_cation": {"r²SCAN+rVV10": -144.8, "r²SCAN": -153.2, "PBEsol": -128.1, "LDA": -207.2, "one-shot HSE06": -121.5}, "its_own_crystal's_part_of_that_meV_per_cation": {"r²SCAN+rVV10": 76.9, "r²SCAN": 54.6, "PBEsol": 94.7, "LDA": 127.8, "one-shot HSE06": 45.1}, "coverage": "14.63 × (H2O taken up) per nm²", "energy_of_the_change_from_the_bare_film_eV": {"for": "each (H2O taken up)", "r²SCAN+rVV10": -1.37, "r²SCAN": -1.245, "PBEsol": -1.264, "LDA": -1.617, "one-shot HSE06": -1.085, "methods_agree_on_the_sign": "yes"}}, "r²SCAN+rVV10_stress": {"about": "The film's stress beyond its crystal's, as the mean of its two faces. It's positive where a face would shrink, and x is along the cell's first axis.", "surface_stress_N_per_m": {"xx": -1.37, "yy": -1.84, "xy": -0.38}}, "levels_eV": {"the_top's_vacuum_over_the_bottom's": {"r²SCAN+rVV10": 0.14, "r²SCAN": 0.14, "PBEsol": 0.13, "LDA": 0.14}, "about_the_edges": "Against the vacuum beside each face. The film's own edges are its last filled and first empty levels, wherever in the film they lie. The crystal's edges are those of the bulk, placed by the mean potential at the middle layers' cations, so they leave out surface states and confinement.", "the_film's_own_edges": {"r²SCAN+rVV10": {"top": {"ionisation_energy": 6.45, "electron_affinity": 1.33}, "bottom": {"ionisation_energy": 6.31, "electron_affinity": 1.19}, "gap": 5.12}, "one-shot HSE06": {"top": {"ionisation_energy": 7.29, "electron_affinity": 1.19}, "bottom": {"ionisation_energy": 7.16, "electron_affinity": 1.05}, "gap": 6.1}}, "the_crystal's_edges": {"r²SCAN+rVV10": {"top": {"ionisation_energy": 6.42, "electron_affinity": 0.86}, "bottom": {"ionisation_energy": 6.28, "electron_affinity": 0.72}, "gap": 5.56}, "one-shot HSE06": {"top": {"ionisation_energy": 7.27, "electron_affinity": 0.7}, "bottom": {"ionisation_energy": 7.13, "electron_affinity": 0.56}, "gap": 6.57}}, "change_in_the_crystal's_ionisation_energy_from_the_bare_film_as_the_faces'_mean": {"r²SCAN+rVV10": -2.12, "one-shot HSE06": -2.12, "methods_agree_on_the_sign": "yes"}}, "r²SCAN+rVV10_structure": {"about": "Coordinations are Hoppe's effective ones, with their weighted bond lengths. An anion's charge is Bader's, with its hydrogens'. A face's anions are those down to 1.2 Å under its outer layer of cations.", "space_group_within_0.05_A": "P1", "its_cut_leaves_two_like_faces": true, "the_crystal": {"coordination": 4.9, "bond_A": 1.85, "bader_charge_e": 2.5, "anions": ["8 O on 3 cations at 1.81 Å, -1.66 e", "4 O on 4 cations at 1.93 Å, -1.68 e"]}, "layers_of_cations_from_the_top": {"coordination": [5.0, 4.9, 4.9, 4.9, 4.9, 5.0], "bond_A": [1.842, 1.849, 1.85, 1.85, 1.849, 1.843], "bader_charge_e": [2.51, 2.5, 2.5, 2.5, 2.5, 2.51]}, "spacings_between_them_A": [2.856, 2.606, 2.838, 2.606, 2.855], "their_changes_from_the_crystal's_percent": [0.6, 0.0, 0.0, 0.0, 0.6], "each_face's_anions_and_any_foreign_ones_inside": {"top": ["4 O on 3 cations at 1.81 Å, -1.66 e", "4 OH on 2 cations at 1.89 Å, -0.84 e", "3 OH2 on 0 cations, -0.00 e"], "bottom": ["4 O on 3 cations at 1.81 Å, -1.66 e", "4 OH on 2 cations at 1.90 Å, -0.84 e", "3 OH2 on 0 cations, -0.01 e"]}, "cell_A": [[5.807, 0.0, 0.0], [1.452, 5.886, 0.0], [0.0, 0.0, 36.3]], "fractional_positions": {"H": "0.1161 0.6323 0.8077; 0.3881 0.1198 0.7967; 0.1708 0.0186 0.7953; 0.8311 0.9359 0.7843; 0.7188 0.1846 0.7694; 0.1137 0.6375 0.7651; 0.1661 0.3219 0.7567; 0.6115 0.5557 0.7493; 0.5662 0.0349 0.7373; 0.1512 0.0491 0.7258; 0.6611 0.7232 0.2764; 0.2503 0.7685 0.2665; 0.6859 0.2171 0.2532; 0.1227 0.4647 0.2484; 0.1911 0.0885 0.2412; 0.6105 0.5334 0.2291; 0.0138 0.9723 0.2210; 0.4200 0.7291 0.2111; 0.6791 0.8672 0.2110; 0.6528 0.1059 0.1923", "O": "0.2145 0.1637 0.7965; 0.1004 0.7372 0.7874; 0.6816 0.0503 0.7807; 0.6478 0.4138 0.7362; 0.1429 0.4281 0.7356; 0.9967 0.0673 0.7142; 0.4760 0.0677 0.7141; 0.8237 0.6937 0.6927; 0.3268 0.6920 0.6925; 0.6702 0.3262 0.6687; 0.1689 0.3329 0.6683; 0.0212 0.9112 0.6351; 0.5205 0.9141 0.6350; 0.8620 0.5493 0.6131; 0.3640 0.5493 0.6130; 0.7070 0.1710 0.5868; 0.2064 0.1715 0.5868; 0.0411 0.8340 0.5665; 0.5409 0.8344 0.5665; 0.8853 0.4564 0.5402; 0.3852 0.4563 0.5402; 0.7269 0.0902 0.5181; 0.2268 0.0902 0.5181; 0.5783 0.6844 0.4852; 0.0781 0.6844 0.4852; 0.4198 0.3184 0.4631; 0.9198 0.3182 0.4631; 0.2641 0.9404 0.4369; 0.7640 0.9406 0.4368; 0.5987 0.6032 0.4166; 0.0982 0.6035 0.4165; 0.4418 0.2254 0.3903; 0.9425 0.2255 0.3903; 0.2846 0.8610 0.3685; 0.7842 0.8625 0.3682; 0.6356 0.4449 0.3349; 0.1360 0.4457 0.3347; 0.9811 0.0816 0.3110; 0.4795 0.0828 0.3108; 0.3276 0.7073 0.2897; 0.8131 0.7064 0.2886; 0.6595 0.3570 0.2674; 0.1610 0.3485 0.2670; 0.1808 0.9467 0.2287; 0.7210 0.0174 0.2133; 0.5806 0.6357 0.2076", "Al": "0.4049 0.3790 0.7008; 0.9061 0.3793 0.7007; 0.0377 0.8401 0.6818; 0.5378 0.8425 0.6815; 0.6532 0.3887 0.6216; 0.1527 0.3912 0.6212; 0.2843 0.8602 0.6037; 0.7844 0.8600 0.6037; 0.9631 0.1449 0.5494; 0.4631 0.1448 0.5494; 0.5954 0.6156 0.5322; 0.0955 0.6156 0.5321; 0.7096 0.1591 0.4712; 0.2096 0.1591 0.4712; 0.3419 0.6298 0.4540; 0.8419 0.6296 0.4539; 0.0205 0.9148 0.3997; 0.5212 0.9145 0.3997; 0.6523 0.3845 0.3819; 0.1522 0.3853 0.3818; 0.2678 0.9337 0.3221; 0.7682 0.9328 0.3214; 0.8995 0.3946 0.3027; 0.3995 0.3962 0.3023"}}, "notes_on_the_results": {"doubts": ["It lies on another cut of the crystal than the one that breaks the fewest bonds, on which it ended higher or left its phase. Like films may lie on either cut, and a difference between them can be mainly due to that.", "Some of its molecules are on no cation, and can turn at little cost, so its levels and the vacuum's step are those of just one of many nearly tied arrangements."]}, "run_times": ["a crystal's r²SCAN+rVV10 relaxation in VASP, with steps from PET-MAD (10 atoms): 394 s on 16 vCPUs (Intel Xeon).", "a search of the faces with the learned potential PET-MAD, 7 runs (30 to 90 atoms): 96 to 1,073 s each on 16 vCPUs (AMD EPYC, Intel Xeon).", "a film's r²SCAN+rVV10 relaxation in VASP, with steps from PET-MAD, 6 runs (30 atoms): 283 to 620 s each on 16 vCPUs (AMD EPYC, Intel Xeon).", "a film's r²SCAN+rVV10 relaxation in VASP, with steps from PET-MAD, 6 runs (90 atoms): 364 to 1,629 s each on 32 vCPUs (AMD EPYC, Intel Xeon).", "relaxations with the learned potential PET-MAD, 7 runs (30 to 90 atoms): 21 to 42 s each on 8 vCPUs (AMD EPYC, Intel Xeon).", "a film's single points in VASP, in r²SCAN+rVV10, r²SCAN, PBEsol and the LDA, with Bader's charges by critic2 (90 atoms): 529 s on 32 vCPUs (AMD EPYC).", "a film's one-shot HSE06 single point in VASP, after one in r²SCAN+rVV10, 2 runs (30 to 90 atoms): 105 to 1,915 s each on 16 vCPUs (AMD EPYC, Intel Xeon).", "a crystal's single points in VASP, in r²SCAN+rVV10, r²SCAN, PBEsol and the LDA, with Bader's charges by critic2, 2 runs (10 to 20 atoms): 132 to 176 s each on 16 vCPUs (AMD EPYC).", "a crystal's one-shot HSE06 single point in VASP, after one in r²SCAN+rVV10 (20 atoms): 112 s on 16 vCPUs (Intel Xeon).", "a crystal's one-shot HSE06 single point in VASP, after one in r²SCAN+rVV10, 3 runs (10 atoms): 70 to 212 s each on 8 vCPUs (AMD EPYC).", "a crystal's r²SCAN+rVV10 relaxation in VASP, with steps from PET-MAD (10 atoms): 409 s on 8 vCPUs (AMD EPYC).", "a crystal's single points in VASP, in r²SCAN+rVV10, r²SCAN, PBEsol and the LDA, with Bader's charges by critic2, 2 runs (10 atoms): 143 to 185 s each on 8 vCPUs (AMD EPYC).", "a film's single points in VASP, in r²SCAN+rVV10, r²SCAN, PBEsol and the LDA, with Bader's charges by critic2 (30 atoms): 188 s on 16 vCPUs (AMD EPYC).", "a film's HSE06 single point in VASP, after one in r²SCAN+rVV10 (30 atoms): 466 s on 32 vCPUs (AMD EPYC).", "a crystal's HSE06 single point in VASP, after one in r²SCAN+rVV10 (10 atoms): 370 s on 16 vCPUs (AMD EPYC).", "a molecule's r²SCAN+rVV10 relaxation in VASP, and its single points in the other functionals (3 atoms): 457 s on 16 vCPUs (AMD EPYC)."]}